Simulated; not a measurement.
{"material": "monolayer WS₂ on graphite", "family": "contacts to monolayer semiconductors", "design": {"channel": "WS2", "contact": "graphite", "face": null}, "system": "monolayer WS₂ on graphite", "channel": "WS₂", "contact": "graphite", "contact_structure": "Bernal", "contact_face": "(0001)", "method": "One unstrained sheet on a slab of the contact, relaxed in r²SCAN+rVV10 by our DFT code, with 0.1 eV of Gaussian smearing, from a structure that the learned potential PET-MAD had chosen and relaxed. The free sheet's HSE06 band edges, with spin–orbit shifts from r²SCAN in VASP, are placed by the electrostatic potential at the sheet's innermost atoms. The values are the cells' weighted mean.", "check_against_measurements": {"summary": "Against published spectra of 18 monolayers on clean conductors (such as those of Bruix et al.), hole barriers were 0.20 eV off (root mean square, and 0.64 at worst), and the change from one channel to another 0.13 eV off, while three monolayer transistors' electron barriers (Xing et al. and Liu et al.) were 0.16 to 0.63 eV under the calculated ones. The change from one contact to another is much less sure: in those spectra it was 0.23 eV off, no better than predicting no change (0.20), and in devices, mostly of thicker flakes that were calculated as one sheet, it was 0.34 eV off against 0.42, a gain that rests on one laboratory's series, with only 5 of 14 large calculated changes measured at half their size or more. One more measured contact gave no result, as its relaxation didn't settle. A later comparison, with one spectrum each of MoSSe, WSSe, PtTe₂, phosphorene, arsenene and PbI₂ (such as that of Sakano et al.), was worse: their hole barriers were 0.38 eV off (0.73 for phosphorene), and a change of channel 0.41 eV, against 0.73 for predicting none. Beyond those, only the dichalcogenides of Mo and W, PtSe₂, InSe and GaSe were compared. The other properties, the metallic compounds and most of the other contacts weren't.", "properties": {"electron barrier": {"bar": "missed, with an error of 0.23 eV in a change of contact in spectra, against 0.20 for predicting no change, though it met the bar in devices and, over all the spectra, for a change of channel", "least_change_taken_as_resolved": "0.45 eV"}, "hole barrier": {"bar": "missed, with an error of 0.23 eV in a change of contact in spectra, against 0.20 for predicting no change, though it met the bar in devices and, over all the spectra, for a change of channel", "least_change_taken_as_resolved": "0.45 eV"}}, "failed": {"a barrier's change between two contacts, against spectra": "an error in a change of 0.23 eV, against a bar of 0.40 and 0.20 for predicting no change, though it beat that against devices"}}, "limits": "This is an ideal, clean and static contact to an undoped sheet, unlike a metal that is evaporated straight onto one. The free sheet's edges are moved rigidly, which leaves out the contact's screening of the gap and the mixing of their states. Barriers read from transistors can be far lower. Only Fe, Co and Ni have spin, and no charge density wave is looked for. The sheet can shift one thin slab's work function by up to about 0.3 eV.", "definitions": "The electron barrier is the sheet's conduction edge less the Fermi level, and the hole barrier the Fermi level less its valence edge. The spacing is between the two facing planes of atoms. The work of separation parts the two without letting either relax.", "free_sheet": {"lattice_A": [3.17, 3.17], "ionisation_energy_eV": 5.89, "electron_affinity_eV": 3.823}, "values": {"electron_barrier_eV": 0.718, "hole_barrier_eV": 1.349, "work_function_of_slab_underside_eV": 4.317, "vacuum_level_change_on_adding_sheet_eV": 0.23, "rigid_work_of_separation_J_per_m2": 0.342, "spacing_between_outer_planes_A": 3.393}, "cells": [{"contact_thickness": "3 layers", "contact_strains": [-0.014, -0.014], "area_A2": 60.9, "weight": 0.529, "values": {"electron_barrier_eV": 0.606, "hole_barrier_eV": 1.461, "work_function_of_slab_underside_eV": 4.194, "vacuum_level_change_on_adding_sheet_eV": 0.239, "rigid_work_of_separation_J_per_m2": 0.348, "spacing_between_outer_planes_A": 3.378}, "largest_force_eV_per_A": 0.007, "structure_from_learned_potential": {"cell_A": [[-1.585, 8.235, 0.0], [-6.339, -5.49, 0.0], [0.0, 0.0, 27.808]], "symbols": ["W", "S", "S", "W", "S", "S", "W", "S", "S", "W", "S", "S", "W", "S", "S", "W", "S", "S", "W", "S", "S", "C", "C", "C", "C", "C", "C", "C", "C", "C", "C", "C", "C", "C", "C", "C", "C", "C", "C", "C", "C", "C", "C", "C", "C", "C", "C", "C", "C", "C", "C", "C", "C", "C", "C", "C", "C", "C", "C", "C", "C", "C", "C", "C", "C", "C", "C", "C", "C", "C", "C", "C", "C", "C", "C", "C", "C", "C", "C", "C", "C", "C", "C", "C", "C", "C", "C", "C", "C", "C", "C", "C", "C"], "positions_A": [[-9.235, 1.462, 19.246], [-9.235, 3.292, 20.808], [-9.234, 3.291, 17.678], [-10.819, 4.206, 19.246], [-10.82, 6.037, 20.807], [-10.818, 6.034, 17.68], [-7.651, 4.206, 19.245], [-7.651, 6.037, 20.807], [-7.651, 6.036, 17.68], [-9.236, 6.951, 19.244], [-9.235, 8.782, 20.807], [-9.234, 8.783, 17.68], [-4.481, 4.207, 19.244], [-4.481, 6.037, 20.807], [-4.478, 6.037, 17.68], [-6.066, 6.951, 19.244], [-6.066, 8.782, 20.807], [-6.063, 8.781, 17.68], [-7.65, 9.697, 19.244], [-7.65, 11.527, 20.807], [-7.651, 11.527, 17.68], [0.028, 0.031, 14.345], [-0.765, 4.149, 14.312], [-1.558, 1.861, 14.342], [-2.35, -0.427, 14.341], [-3.142, -2.714, 14.309], [-2.35, 5.978, 14.322], [-3.142, 3.691, 14.309], [-3.935, 1.404, 14.319], [-4.727, -0.884, 14.311], [-5.519, -3.171, 14.322], [-5.519, 3.233, 14.311], [-6.312, 0.946, 14.314], [-6.576, 2.318, 14.323], [-5.783, -1.799, 14.308], [-0.237, 1.404, 14.344], [-1.029, -0.884, 14.342], [-3.406, 5.063, 14.313], [-1.029, 5.521, 14.31], [-1.822, 3.234, 14.32], [-2.614, 0.946, 14.34], [-3.406, -1.342, 14.318], [-4.199, -3.629, 14.313], [-4.199, 2.776, 14.313], [-4.991, 0.488, 14.307], [0.0, 0.0, 10.741], [-0.792, 4.117, 10.741], [-1.585, 1.83, 10.741], [-2.377, -0.458, 10.741], [-3.17, -2.745, 10.741], [-2.377, 5.947, 10.741], [-3.17, 3.66, 10.741], [-3.962, 1.372, 10.741], [-4.754, -0.915, 10.741], [-5.547, -3.202, 10.741], [-5.547, 3.202, 10.741], [-6.339, 0.915, 10.741], [-1.321, 6.862, 10.741], [-0.528, 2.745, 10.741], [-1.321, 0.458, 10.741], [-3.698, 6.405, 10.741], [-4.49, 4.117, 10.741], [-2.113, 4.575, 10.741], [-2.905, 2.287, 10.741], [-3.698, 0.0, 10.741], [-4.49, -2.287, 10.741], [-6.867, 3.66, 10.741], [-5.283, 1.83, 10.741], [-6.075, -0.458, 10.741], [0.0, 0.0, 7.0], [-0.792, 4.117, 7.0], [-1.585, 1.83, 7.0], [-2.377, -0.458, 7.0], [-3.17, -2.745, 7.0], [-2.377, 5.947, 7.0], [-3.17, 3.66, 7.0], [-3.962, 1.372, 7.0], [-4.754, -0.915, 7.0], [-5.547, -3.202, 7.0], [-5.547, 3.202, 7.0], [-6.339, 0.915, 7.0], [-6.603, 2.287, 7.0], [-5.811, -1.83, 7.0], [-0.264, 1.372, 7.0], [-1.056, -0.915, 7.0], [-3.434, 5.032, 7.0], [-1.056, 5.49, 7.0], [-1.849, 3.202, 7.0], [-2.641, 0.915, 7.0], [-3.434, -1.372, 7.0], [-4.226, -3.66, 7.0], [-4.226, 2.745, 7.0], [-5.018, 0.458, 7.0]]}, "structure_after_dft": {"cell_A": [[-1.585, 8.235, 0.0], [-6.339, -5.49, 0.0], [0.0, 0.0, 27.808]], "symbols": ["W", "S", "S", "W", "S", "S", "W", "S", "S", "W", "S", "S", "W", "S", "S", "W", "S", "S", "W", "S", "S", "C", "C", "C", "C", "C", "C", "C", "C", "C", "C", "C", "C", "C", "C", "C", "C", "C", "C", "C", "C", "C", "C", "C", "C", "C", "C", "C", "C", "C", "C", "C", "C", "C", "C", "C", "C", "C", "C", "C", "C", "C", "C", "C", "C", "C", "C", "C", "C", "C", "C", "C", "C", "C", "C", "C", "C", "C", "C", "C", "C", "C", "C", "C", "C", "C", "C", "C", "C", "C", "C", "C", "C"], "positions_A": [[-9.232, 1.464, 19.014], [-9.232, 3.294, 20.577], [-9.232, 3.294, 17.45], [-10.817, 4.208, 19.014], [-10.817, 6.039, 20.576], [-10.817, 6.037, 17.451], [-7.648, 4.209, 19.014], [-7.648, 6.039, 20.576], [-7.649, 6.038, 17.451], [-9.233, 6.954, 19.013], [-9.232, 8.784, 20.576], [-9.232, 8.786, 17.451], [-4.478, 4.209, 19.013], [-4.478, 6.038, 20.576], [-4.477, 6.04, 17.451], [-6.063, 6.953, 19.013], [-6.063, 8.783, 20.576], [-6.061, 8.783, 17.451], [-7.647, 9.699, 19.013], [-7.647, 11.529, 20.576], [-7.649, 11.529, 17.451], [0.031, 0.034, 14.095], [-0.762, 4.152, 14.065], [-1.554, 1.865, 14.092], [-2.347, -0.423, 14.092], [-3.139, -2.711, 14.06], [-2.347, 5.981, 14.074], [-3.139, 3.694, 14.058], [-3.932, 1.407, 14.071], [-4.724, -0.881, 14.065], [-5.516, -3.168, 14.074], [-5.516, 3.237, 14.061], [-6.308, 0.949, 14.067], [-6.572, 2.322, 14.075], [-5.78, -1.796, 14.064], [-0.233, 1.407, 14.094], [-1.026, -0.881, 14.095], [-3.403, 5.066, 14.062], [-1.026, 5.524, 14.066], [-1.818, 3.237, 14.072], [-2.611, 0.95, 14.092], [-3.403, -1.338, 14.073], [-4.195, -3.626, 14.063], [-4.196, 2.779, 14.061], [-4.988, 0.492, 14.064], [0.0, 0.0, 10.759], [-0.792, 4.117, 10.759], [-1.585, 1.83, 10.759], [-2.377, -0.458, 10.759], [-3.17, -2.745, 10.759], [-2.377, 5.947, 10.759], [-3.17, 3.66, 10.759], [-3.962, 1.372, 10.759], [-4.754, -0.915, 10.759], [-5.547, -3.202, 10.759], [-5.547, 3.202, 10.759], [-6.339, 0.915, 10.759], [-1.321, 6.862, 10.759], [-0.528, 2.745, 10.759], [-1.321, 0.458, 10.759], [-3.698, 6.405, 10.759], [-4.49, 4.117, 10.759], [-2.113, 4.575, 10.759], [-2.905, 2.287, 10.759], [-3.698, 0.0, 10.759], [-4.49, -2.287, 10.759], [-6.867, 3.66, 10.759], [-5.283, 1.83, 10.759], [-6.075, -0.458, 10.759], [0.0, 0.0, 7.445], [-0.792, 4.117, 7.445], [-1.585, 1.83, 7.445], [-2.377, -0.458, 7.445], [-3.17, -2.745, 7.445], [-2.377, 5.947, 7.445], [-3.17, 3.66, 7.445], [-3.962, 1.372, 7.445], [-4.754, -0.915, 7.445], [-5.547, -3.202, 7.445], [-5.547, 3.202, 7.445], [-6.339, 0.915, 7.445], [-6.603, 2.287, 7.445], [-5.811, -1.83, 7.445], [-0.264, 1.372, 7.445], [-1.056, -0.915, 7.445], [-3.434, 5.032, 7.445], [-1.056, 5.49, 7.445], [-1.849, 3.202, 7.445], [-2.641, 0.915, 7.445], [-3.434, -1.372, 7.445], [-4.226, -3.66, 7.445], [-4.226, 2.745, 7.445], [-5.018, 0.458, 7.445]]}}, {"contact_thickness": "3 layers", "contact_strains": [0.0157, 0.0157], "area_A2": 113.1, "weight": 0.471, "values": {"electron_barrier_eV": 0.843, "hole_barrier_eV": 1.223, "work_function_of_slab_underside_eV": 4.454, "vacuum_level_change_on_adding_sheet_eV": 0.22, "rigid_work_of_separation_J_per_m2": 0.336, "spacing_between_outer_planes_A": 3.41}, "largest_force_eV_per_A": 0.015, "structure_from_learned_potential": {"cell_A": [[-3.17, 10.98, 0.0], [-7.924, -8.235, 0.0], [0.0, 0.0, 27.834]], "symbols": ["W", "S", "S", "W", "S", "S", "W", "S", "S", "W", "S", "S", "W", "S", "S", "W", "S", "S", "W", "S", "S", "W", "S", "S", "W", "S", "S", "W", "S", "S", "W", "S", "S", "W", "S", "S", "W", "S", "S", "C", "C", "C", "C", "C", "C", "C", "C", "C", "C", "C", "C", "C", "C", "C", "C", "C", "C", "C", "C", "C", "C", "C", "C", "C", "C", "C", "C", "C", "C", "C", "C", "C", "C", "C", "C", "C", "C", "C", "C", "C", "C", "C", "C", "C", "C", "C", "C", "C", "C", "C", "C", "C", "C", "C", "C", "C", "C", "C", "C", "C", "C", "C", "C", "C", "C", "C", "C", "C", "C", "C", "C", "C", "C", "C", "C", "C", "C", "C", "C", "C", "C", "C", "C", "C", "C", "C", "C", "C", "C", "C", "C", "C", "C", "C", "C", "C", "C", "C", "C", "C", "C", "C", "C", "C", "C", "C", "C", "C", "C", "C", "C", "C", "C", "C", "C", "C", "C", "C", "C", "C", "C", "C", "C", "C", "C"], "positions_A": [[-11.415, -1.18, 19.269], [-11.415, 0.65, 20.833], [-11.413, 0.652, 17.705], [-12.999, 1.565, 19.27], [-13.0, 3.395, 20.833], [-12.996, 3.394, 17.706], [-14.584, 4.309, 19.27], [-14.584, 6.14, 20.832], [-14.583, 6.139, 17.706], [-9.83, 1.565, 19.271], [-9.83, 3.394, 20.834], [-9.828, 3.394, 17.706], [-11.414, 4.309, 19.271], [-11.415, 6.14, 20.833], [-11.411, 6.137, 17.706], [-12.999, 7.054, 19.269], [-13.0, 8.885, 20.832], [-12.998, 8.884, 17.706], [-8.246, 4.308, 19.272], [-8.245, 6.14, 20.834], [-8.244, 6.136, 17.706], [-9.83, 7.053, 19.27], [-9.83, 8.885, 20.833], [-9.828, 8.883, 17.707], [-11.415, 9.799, 19.27], [-11.415, 11.629, 20.833], [-11.416, 11.631, 17.706], [-5.076, 4.308, 19.269], [-5.075, 6.139, 20.832], [-5.075, 6.138, 17.706], [-6.66, 7.053, 19.27], [-6.66, 8.884, 20.833], [-6.659, 8.884, 17.708], [-8.245, 9.799, 19.271], [-8.245, 11.63, 20.833], [-8.245, 11.629, 17.707], [-9.831, 12.544, 19.271], [-9.83, 14.374, 20.833], [-9.832, 14.372, 17.706], [0.032, -0.023, 14.341], [-1.1, 2.199, 14.323], [-2.458, 0.108, 14.311], [-3.817, -1.984, 14.302], [-5.175, -4.075, 14.318], [-6.533, -6.166, 14.345], [-2.232, 4.421, 14.304], [-3.59, 2.33, 14.305], [-4.948, 0.238, 14.303], [-6.307, -1.853, 14.303], [-7.665, -3.944, 14.315], [-3.364, 6.643, 14.303], [-4.722, 4.552, 14.307], [-6.08, 2.46, 14.32], [-7.439, 0.369, 14.319], [-8.797, -1.722, 14.305], [-4.496, 8.865, 14.312], [-5.854, 6.774, 14.306], [-7.212, 4.683, 14.332], [-8.571, 2.591, 14.349], [-9.929, 0.499, 14.326], [-9.854, 1.937, 14.344], [-7.816, -6.82, 14.341], [-1.251, -0.677, 14.322], [-2.609, -2.768, 14.305], [-7.137, 6.121, 14.319], [-8.495, 4.029, 14.348], [-1.024, 3.637, 14.312], [-2.383, 1.546, 14.312], [-3.741, -0.546, 14.305], [-5.099, -2.637, 14.308], [-6.458, -4.728, 14.328], [-2.156, 5.859, 14.3], [-3.515, 3.768, 14.302], [-4.873, 1.676, 14.308], [-6.231, -0.415, 14.308], [-7.59, -2.506, 14.306], [-3.288, 8.081, 14.312], [-4.647, 5.99, 14.301], [-6.005, 3.898, 14.32], [-7.363, 1.807, 14.333], [-8.722, -0.285, 14.316], [0.0, 0.0, 10.695], [-1.132, 2.222, 10.695], [-2.49, 0.131, 10.695], [-3.849, -1.961, 10.695], [-5.207, -4.052, 10.695], [-6.566, -6.143, 10.695], [-2.264, 4.444, 10.695], [-3.622, 2.353, 10.695], [-4.981, 0.261, 10.695], [-6.339, -1.83, 10.695], [-7.698, -3.921, 10.695], [-3.396, 6.666, 10.695], [-4.754, 4.575, 10.695], [-6.113, 2.484, 10.695], [-7.471, 0.392, 10.695], [-8.83, -1.699, 10.695], [-4.528, 8.888, 10.695], [-5.886, 6.797, 10.695], [-7.245, 4.706, 10.695], [-8.603, 2.614, 10.695], [-9.961, 0.523, 10.695], [-3.245, 9.542, 10.695], [-1.207, 0.784, 10.695], [-2.566, -1.307, 10.695], [-3.924, -3.398, 10.695], [-8.452, 5.49, 10.695], [-9.81, 3.398, 10.695], [-2.339, 3.006, 10.695], [-3.698, 0.915, 10.695], [-5.056, -1.176, 10.695], [-6.415, -3.268, 10.695], [-7.773, -5.359, 10.695], [-3.471, 5.228, 10.695], [-4.83, 3.137, 10.695], [-6.188, 1.046, 10.695], [-7.546, -1.046, 10.695], [-8.905, -3.137, 10.695], [-4.603, 7.45, 10.695], [-5.962, 5.359, 10.695], [-7.32, 3.268, 10.695], [-8.678, 1.176, 10.695], [-2.113, 7.32, 10.695], [0.0, 0.0, 7.0], [-1.132, 2.222, 7.0], [-2.49, 0.131, 7.0], [-3.849, -1.961, 7.0], [-5.207, -4.052, 7.0], [-6.566, -6.143, 7.0], [-2.264, 4.444, 7.0], [-3.622, 2.353, 7.0], [-4.981, 0.261, 7.0], [-6.339, -1.83, 7.0], [-7.698, -3.921, 7.0], [-3.396, 6.666, 7.0], [-4.754, 4.575, 7.0], [-6.113, 2.484, 7.0], [-7.471, 0.392, 7.0], [-8.83, -1.699, 7.0], [-4.528, 8.888, 7.0], [-5.886, 6.797, 7.0], [-7.245, 4.706, 7.0], [-8.603, 2.614, 7.0], [-9.961, 0.523, 7.0], [-9.886, 1.961, 7.0], [-7.848, -6.797, 7.0], [-1.283, -0.654, 7.0], [-2.641, -2.745, 7.0], [-7.169, 6.143, 7.0], [-8.528, 4.052, 7.0], [-1.056, 3.66, 7.0], [-2.415, 1.568, 7.0], [-3.773, -0.523, 7.0], [-5.132, -2.614, 7.0], [-6.49, -4.706, 7.0], [-2.188, 5.882, 7.0], [-3.547, 3.791, 7.0], [-4.905, 1.699, 7.0], [-6.264, -0.392, 7.0], [-7.622, -2.484, 7.0], [-3.32, 8.104, 7.0], [-4.679, 6.013, 7.0], [-6.037, 3.921, 7.0], [-7.396, 1.83, 7.0], [-8.754, -0.261, 7.0]]}, "structure_after_dft": {"cell_A": [[-3.17, 10.98, 0.0], [-7.924, -8.235, 0.0], [0.0, 0.0, 27.834]], "symbols": ["W", "S", "S", "W", "S", "S", "W", "S", "S", "W", "S", "S", "W", "S", "S", "W", "S", "S", "W", "S", "S", "W", "S", "S", "W", "S", "S", "W", "S", "S", "W", "S", "S", "W", "S", "S", "W", "S", "S", "C", "C", "C", "C", "C", "C", "C", "C", "C", "C", "C", "C", "C", "C", "C", "C", "C", "C", "C", "C", "C", "C", "C", "C", "C", "C", "C", "C", "C", "C", "C", "C", "C", "C", "C", "C", "C", "C", "C", "C", "C", "C", "C", "C", "C", "C", "C", "C", "C", "C", "C", "C", "C", "C", "C", "C", "C", "C", "C", "C", "C", "C", "C", "C", "C", "C", "C", "C", "C", "C", "C", "C", "C", "C", "C", "C", "C", "C", "C", "C", "C", "C", "C", "C", "C", "C", "C", "C", "C", "C", "C", "C", "C", "C", "C", "C", "C", "C", "C", "C", "C", "C", "C", "C", "C", "C", "C", "C", "C", "C", "C", "C", "C", "C", "C", "C", "C", "C", "C", "C", "C", "C", "C", "C", "C", "C"], "positions_A": [[-11.413, -1.178, 19.058], [-11.414, 0.65, 20.623], [-11.412, 0.654, 17.498], [-12.997, 1.567, 19.06], [-12.998, 3.396, 20.623], [-12.995, 3.397, 17.498], [-14.582, 4.311, 19.059], [-14.582, 6.141, 20.62], [-14.582, 6.14, 17.496], [-9.828, 1.567, 19.062], [-9.828, 3.396, 20.625], [-9.828, 3.396, 17.499], [-11.412, 4.311, 19.062], [-11.413, 6.142, 20.622], [-11.412, 6.139, 17.497], [-12.997, 7.056, 19.058], [-12.998, 8.886, 20.62], [-12.998, 8.887, 17.496], [-8.244, 4.31, 19.062], [-8.243, 6.142, 20.623], [-8.244, 6.138, 17.498], [-9.828, 7.056, 19.06], [-9.828, 8.886, 20.621], [-9.829, 8.885, 17.496], [-11.413, 9.802, 19.059], [-11.413, 11.63, 20.623], [-11.415, 11.633, 17.498], [-5.074, 4.311, 19.058], [-5.074, 6.14, 20.62], [-5.075, 6.141, 17.496], [-6.659, 7.056, 19.059], [-6.659, 8.886, 20.621], [-6.658, 8.886, 17.497], [-8.244, 9.801, 19.058], [-8.243, 11.63, 20.621], [-8.244, 11.632, 17.497], [-9.829, 12.546, 19.06], [-9.827, 14.375, 20.623], [-9.832, 14.375, 17.498], [0.03, -0.02, 14.114], [-1.103, 2.202, 14.097], [-2.461, 0.11, 14.084], [-3.819, -1.981, 14.068], [-5.177, -4.072, 14.084], [-6.536, -6.163, 14.114], [-2.234, 4.424, 14.077], [-3.592, 2.333, 14.078], [-4.951, 0.241, 14.07], [-6.309, -1.85, 14.068], [-7.668, -3.941, 14.085], [-3.366, 6.646, 14.078], [-4.724, 4.555, 14.079], [-6.082, 2.463, 14.09], [-7.441, 0.372, 14.087], [-8.799, -1.72, 14.078], [-4.498, 8.868, 14.087], [-5.856, 6.777, 14.077], [-7.214, 4.686, 14.1], [-8.572, 2.594, 14.116], [-9.932, 0.502, 14.1], [-9.856, 1.94, 14.116], [-7.819, -6.817, 14.114], [-1.254, -0.674, 14.097], [-2.612, -2.765, 14.076], [-7.139, 6.124, 14.087], [-8.497, 4.032, 14.116], [-1.027, 3.64, 14.087], [-2.385, 1.548, 14.086], [-3.744, -0.543, 14.071], [-5.102, -2.634, 14.071], [-6.46, -4.725, 14.096], [-2.159, 5.862, 14.075], [-3.517, 3.77, 14.075], [-4.875, 1.679, 14.077], [-6.233, -0.413, 14.073], [-7.592, -2.504, 14.075], [-3.291, 8.083, 14.089], [-4.649, 5.992, 14.075], [-6.007, 3.901, 14.09], [-7.365, 1.809, 14.101], [-8.724, -0.282, 14.089], [0.0, 0.0, 10.738], [-1.132, 2.222, 10.738], [-2.49, 0.131, 10.738], [-3.849, -1.961, 10.738], [-5.207, -4.052, 10.738], [-6.566, -6.143, 10.738], [-2.264, 4.444, 10.738], [-3.622, 2.353, 10.738], [-4.981, 0.261, 10.738], [-6.339, -1.83, 10.738], [-7.698, -3.921, 10.738], [-3.396, 6.666, 10.738], [-4.754, 4.575, 10.738], [-6.113, 2.484, 10.738], [-7.471, 0.392, 10.738], [-8.83, -1.699, 10.738], [-4.528, 8.888, 10.738], [-5.886, 6.797, 10.738], [-7.245, 4.706, 10.738], [-8.603, 2.614, 10.738], [-9.961, 0.523, 10.738], [-3.245, 9.542, 10.738], [-1.207, 0.784, 10.738], [-2.566, -1.307, 10.738], [-3.924, -3.398, 10.738], [-8.452, 5.49, 10.738], [-9.81, 3.398, 10.738], [-2.339, 3.006, 10.738], [-3.698, 0.915, 10.738], [-5.056, -1.176, 10.738], [-6.415, -3.268, 10.738], [-7.773, -5.359, 10.738], [-3.471, 5.228, 10.738], [-4.83, 3.137, 10.738], [-6.188, 1.046, 10.738], [-7.546, -1.046, 10.738], [-8.905, -3.137, 10.738], [-4.603, 7.45, 10.738], [-5.962, 5.359, 10.738], [-7.32, 3.268, 10.738], [-8.678, 1.176, 10.738], [-2.113, 7.32, 10.738], [0.0, 0.0, 7.368], [-1.132, 2.222, 7.368], [-2.49, 0.131, 7.368], [-3.849, -1.961, 7.368], [-5.207, -4.052, 7.368], [-6.566, -6.143, 7.368], [-2.264, 4.444, 7.368], [-3.622, 2.353, 7.368], [-4.981, 0.261, 7.368], [-6.339, -1.83, 7.368], [-7.698, -3.921, 7.368], [-3.396, 6.666, 7.368], [-4.754, 4.575, 7.368], [-6.113, 2.484, 7.368], [-7.471, 0.392, 7.368], [-8.83, -1.699, 7.368], [-4.528, 8.888, 7.368], [-5.886, 6.797, 7.368], [-7.245, 4.706, 7.368], [-8.603, 2.614, 7.368], [-9.961, 0.523, 7.368], [-9.886, 1.961, 7.368], [-7.848, -6.797, 7.368], [-1.283, -0.654, 7.368], [-2.641, -2.745, 7.368], [-7.169, 6.143, 7.368], [-8.528, 4.052, 7.368], [-1.056, 3.66, 7.368], [-2.415, 1.568, 7.368], [-3.773, -0.523, 7.368], [-5.132, -2.614, 7.368], [-6.49, -4.706, 7.368], [-2.188, 5.882, 7.368], [-3.547, 3.791, 7.368], [-4.905, 1.699, 7.368], [-6.264, -0.392, 7.368], [-7.622, -2.484, 7.368], [-3.32, 8.104, 7.368], [-4.679, 6.013, 7.368], [-6.037, 3.921, 7.368], [-7.396, 1.83, 7.368], [-8.754, -0.261, 7.368]]}}], "run_times": ["starting structure from the learned potential PET-MAD, 2 runs (93 to 165 atoms): 67 to 105 s each on 16 vCPUs (AMD EPYC).", "r²SCAN+rVV10 relaxation in our DFT code (93 atoms): 352 s on 16 vCPUs (AMD EPYC).", "r²SCAN+rVV10 single point in our DFT code (93 atoms): 186 s on 60 vCPUs (AMD EPYC).", "r²SCAN+rVV10 single points on the whole and its two parts in our DFT code (93 atoms): 63 s on 16 vCPUs (AMD EPYC).", "r²SCAN+rVV10 relaxation in our DFT code (165 atoms): 1,652 s on 60 vCPUs (AMD EPYC).", "r²SCAN+rVV10 single point in our DFT code (165 atoms): 311 s on 60 vCPUs (AMD EPYC).", "r²SCAN+rVV10 single points on the whole and its two parts in our DFT code (165 atoms): 168 s on 60 vCPUs (AMD EPYC)."]}